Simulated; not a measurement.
{"formula": "Ne", "space_group": "Fm-3m", "property": "relaxed structure and formation energy", "method": {"name": "r²SCAN+rVV10", "program": "dft", "known_error": "On crystals of molecules or chains in our tests, it missed measured formation enthalpies by 0.07 eV per atom and volumes by 3% on average. Its competing phases and elements may have used any of our builds. Put on one zero, their energies agreed within 0.13 meV per atom in nine of ten, but about one magnetic run in fifty ended in another state."}, "notes": ["The hull is built from a list of measured and predicted phases of these elements, in the same method. Most of those were relaxed by a learned potential and then loosely by DFT, which in a few left the potential's cell as it was.", "Our list of phases has no other structure of this formula, so none was compared.", "In a crystal of molecules, the gap in r²SCAN+rVV10 was typically 35 to 45% narrower than by G₀W₀ in our tests."], "caution": "Some of these results are doubtful; see the notes after them.", "structure": {"cell": {"a": 4.025}, "sites": [["Ne", "4a", 0, 0, 0]], "relaxed_in": "r²SCAN+rVV10", "before_relaxation": {"source": "a measured one from the Crystallography Open Database", "space_group": "Fm-3m", "cell": {"a": 4.454}, "sites": [["Ne", "4a", 0, 0, 0]]}}, "values": {"formation_energy_eV_per_atom": -0.073, "energy_above_hull_meV_per_atom": 0, "cohesive_energy_eV_per_atom": 0.07, "band_gap_eV": 13.26, "gap_is_direct": true, "least_direct_gap_eV": 13.26, "density_g_per_cm3": 2.06, "volume_Å3_per_atom": 16.3, "magnetic_order": "none", "dimensions_of_bonding": 0, "is_polar": false, "nearest_neighbours_Å": {"Ne–Ne": 2.85}, "neighbours": {"Ne": "12 Ne at 2.85 Å"}}, "measured": ["Measured at 4 K: a = 4.454 Å (Bolz and Mauer, Physical Review 111, 242, 1962; COD 9011634). The relaxed volume is 26.2% smaller.", "The measured band gap is 21.58 eV, at an unstated temperature, by optical transmission, on a film, taken here to be of the form with space group Fm-3m (quoted by Galamić-Mulaomerović and Patterson, arXiv:cond-mat/0412584, 2004).", "The measured binding energy of the exciton is 4.22 eV, by optical transmission, on a film (quoted by Galamić-Mulaomerović and Patterson, arXiv:cond-mat/0412584, 2004).", "The measured bulk modulus is 0.877 GPa, adiabatic, at 24.3 K, by Brillouin scattering, on single crystals (McLaren et al., Physical Review B, 1975).", "Another published value of the bulk modulus is 1.1 GPa (quoted by Hermann and Schwerdtfeger, Journal of Chemical Physics, 2009).", "The measured Debye temperature is 74.6 K, in the low-temperature limit (quoted by KnowledgeDoor's Elements Handbook).", "The measured melting point is 24.6 K (quoted by Singh et al., arXiv:2006.07097, 2020).", "The measured change of volume on melting is 15.6% (quoted by Burakovsky et al., arXiv:cond-mat/0004011, 2000).", "The measured elastic constants are C₁₁ = 1.17 GPa and C₁₂ = 0.731 GPa, adiabatic, at 24.3 K, by Brillouin scattering, on single crystals (McLaren et al., Physical Review B, 1975).", "The measured elastic constant C₄₄ is 0.602 GPa, at 24.3 K, by Brillouin scattering, on single crystals (McLaren et al., Physical Review B, 1975).", "A measured gap includes the effects of vibrations and of spin–orbit coupling, which usually narrow it, and an optical one is lower again by the exciton's binding. Where the gap is indirect, a value that isn't said to be direct or indirect may be the lowest direct gap.", "Measured on Ne (solid, Fm-3m): cohesive energy 0.02 eV per atom (0 K).", "Measured on Ne (solid, Fm-3m): cohesive energy 1.92 kJ/mol (0 K).", "Measured on Ne (solid, Fm-3m): density 1490 kg/m³ (solid cryogen).", "Measured on Ne (solid, Fm-3m): density 1.45 g/cm³.", "Measured on Ne (solid, Fm-3m): density 1442 kg/m³ (24.54 K, at the triple point)."], "notes_on_the_results": {"notes": ["DFT reaches this structure both by itself and after a learned potential has taken the relaxation's first steps. No distortion of lower symmetry was looked for, except any that an order of spins or orbitals brings, so the crystal may be unstable against one.", "Its volume ends 26% smaller and its cell's a ends 10% shorter than in the measured structure from which it began. The calculation leaves out thermal and zero-point expansion.", "Judged by their distances, the atoms aren't bonded to each other.", "The formation energy is relative to Ne atoms.", "The relaxed crystal is itself among the listed phases, and the Materials Project or the COD lists a sample in its space group.", "No moments survive from a start with parallel spins.", "The band gap is direct, at Γ."]}, "run_times": {"relaxation_and_ground_state": ["r²SCAN+rVV10 single point, 2 runs (1 atom, spin-polarised): 3 s (7×7×7 k-mesh) and 4 s (8×8×8 k-mesh) on 4 vCPUs (AMD EPYC).", "r²SCAN+rVV10 relaxation, 4 runs (1 atom): from 5 s (8×8×8 k-mesh, 6 steps) to 8 s (13×13×13 k-mesh, 10 steps) on 4 vCPUs (AMD EPYC), summing to 23 s.", "r²SCAN+rVV10 single point with band energies, 2 runs (1 atom, 8×8×8 k-mesh): 3 s (bands at 132 k-points) and 3 s (bands at 2 k-points) on 4 vCPUs (AMD EPYC).", "Together these used 2.4 vCPU-minutes."]}}